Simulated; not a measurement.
{"formula": "Cu2ZnGeSe4", "space_group": "I-4", "property": "each d shell's own U and V, and the gap and moments with them", "method": {"name": "linear response for U and V, starting from the crystal as relaxed in r²SCAN", "program": "dft", "settings": {"element": "Cu"}, "run_in": "PBEsol+U+V", "as_run": ["Linear response in the DFT code, in PBEsol, gives this crystal no U. Cu has a full d shell, with every orbital at least 97% filled, and a full shell barely responds to a shift of its levels, so that a U from it would mean nothing."], "in_general": "U, the repulsion within a d shell, and V, that with the ligands' p shells, come from their occupations' response to shifted levels, self-consistently in PBEsol, on the ground state's structure and magnetic order. A U belongs to its functional and orbitals, here the 2+ ions'. Gaps missed measured ones by 0.7 eV on average. A 3d oxide's valence top can be falsely O p, as in LiCoO₂. The DFT code calculates the states, their responses and each U and V. Our own scripts take means, gaps and orbitals' shares from its outputs, and the middle of any V that it gives only as a range."}, "structure": {"cell": {"a": 5.599, "c": 11.109}, "sites": [["Cu", "2a", 0, 0, 0], ["Cu", "2c", 0, 0.5, 0.25], ["Zn", "2b", 0, 0, 0.5], ["Ge", "2d", 0, 0.5, 0.75], ["Se", "8g", 0.2462, 0.2452, 0.1256]], "relaxed_in": "r²SCAN", "starting_structure": "a calculated one from the Open Quantum Materials Database"}, "values": {"mean_U_by_linear_response_in_eV": null, "mean_V_to_the_ligands_by_linear_response_in_eV": null, "band_gap_by_PBEsol+U+V_in_eV": null, "largest_moment_of_an_atom_by_PBEsol+U+V_in_μB": null, "d_share_of_the_valence-band_top_by_PBEsol+U+V_in_%": null}, "notes_on_the_results": {"notes": ["Linear response in the DFT code, in PBEsol, gives this crystal no U. Cu has a full d shell, with every orbital at least 97% filled, and a full shell barely responds to a shift of its levels, so that a U from it would mean nothing."]}, "run_times": {"this_calculation": ["PBEsol+U+V ground state (8 atoms, 2×2×2 k-mesh): 2 s on 16 vCPUs (AMD EPYC)."]}}